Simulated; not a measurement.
{"formula": "SrNbVO6", "space_group": "P3", "property": "infrared spectrum", "method": {"name": "r²SCAN, from the harmonic vibrations at Γ and the Born charges", "program": "dft", "known_error": "In our tests of r²SCAN on 200 measured infrared and Raman lines of 41 crystals, half of the frequencies were within 1.6% and nine in ten within 7%, soft ones worst, but no intensity was compared with a measurement."}, "notes": ["By symmetry, the optical modes are 8A + 8E, seen in both Raman and infrared spectra.", "Only a few kinds of bond are examined in naming a mode's motion, so it may also stretch others.", "The lines are at their harmonic, transverse frequencies. Stability away from Γ wasn't calculated. Intensities are areas, averaged over directions and for a mole of the formula as it's written. A relative one has the largest as 100. Brackets give the direction of the field that is absorbed. Only the main shares of the kinetic energy are given.", "The remaining notes are on the crystal's structure and ground state.", "In our tests on thirteen oxides of pentavalent V, the gap in r²SCAN was from 13% narrower than the measured one to 30% wider, and more often wider."], "structure": {"cell": {"a": 5.161, "c": 5.337}, "sites": [["Sr", "1a", 0, 0, 0], ["Nb", "1b", "1/3", "2/3", 0.4476], ["V", "1c", "2/3", "1/3", 0.5534], ["O", "3d", 0.3841, 0.0158, 0.2974], ["O", "3d", 0.3946, 0.3824, 0.704]], "relaxed_in": "r²SCAN", "starting_structure": "a calculated one from the Alexandria database"}, "values": {"infrared_active_lines": 16, "strongest_line_cm-1": 618, "its_intensity_km_per_mol": 5019, "total_intensity_km_per_mol": 10494, "highest_polar_longitudinal_frequency_cm-1": 838, "lines": [{"frequency_cm-1": 118, "symmetry": "E (⊥ c)", "relative_intensity": 11, "raman_active": true, "kinetic_energy": "Sr 67%, O 18%"}, {"frequency_cm-1": 139, "symmetry": "A (∥ c)", "relative_intensity": 3, "raman_active": true, "kinetic_energy": "Sr 56%, O 38%"}, {"frequency_cm-1": 197, "symmetry": "A (∥ c)", "relative_intensity": 0, "raman_active": true, "kinetic_energy": "Nb 54%, V 29%"}, {"frequency_cm-1": 201, "symmetry": "E (⊥ c)", "relative_intensity": 0, "raman_active": true, "kinetic_energy": "O 77%"}, {"frequency_cm-1": 232, "symmetry": "E (⊥ c)", "relative_intensity": 47, "raman_active": true, "kinetic_energy": "O 71%, Nb 17%"}, {"frequency_cm-1": 258, "symmetry": "A (∥ c)", "relative_intensity": 0, "raman_active": true, "kinetic_energy": "O 80%"}, {"frequency_cm-1": 280, "symmetry": "A (∥ c)", "relative_intensity": 0, "raman_active": true, "kinetic_energy": "O 85%"}, {"frequency_cm-1": 296, "symmetry": "E (⊥ c)", "relative_intensity": 13, "raman_active": true, "kinetic_energy": "O 59%, Nb 22%, V 18%"}, {"frequency_cm-1": 378, "symmetry": "E (⊥ c)", "relative_intensity": 13, "raman_active": true, "kinetic_energy": "O 91%"}, {"frequency_cm-1": 465, "symmetry": "A (∥ c)", "relative_intensity": 3, "raman_active": true, "kinetic_energy": "O 94%", "motion": "stretches V–O"}, {"frequency_cm-1": 512, "symmetry": "E (⊥ c)", "relative_intensity": 1, "raman_active": true, "kinetic_energy": "O 91%"}, {"frequency_cm-1": 545, "symmetry": "A (∥ c)", "relative_intensity": 10, "raman_active": true, "kinetic_energy": "O 72%, V 17%"}, {"frequency_cm-1": 618, "symmetry": "E (⊥ c)", "relative_intensity": 100, "raman_active": true, "kinetic_energy": "O 84%"}, {"frequency_cm-1": 711, "symmetry": "E (⊥ c)", "relative_intensity": 1, "raman_active": true, "kinetic_energy": "O 78%", "motion": "stretches V–O"}, {"frequency_cm-1": 758, "symmetry": "A (∥ c)", "relative_intensity": 0, "raman_active": true, "kinetic_energy": "O 97%"}, {"frequency_cm-1": 814, "symmetry": "A (∥ c)", "relative_intensity": 5, "raman_active": true, "kinetic_energy": "O 94%"}]}, "ground_state": {"method": "r²SCAN", "program": "dft", "energy_above_hull_meV_per_atom": 47, "magnetic_order": "none"}, "notes_on_the_results": {"notes": ["The Born charges, as means over directions and each element's atoms, are 2.81 for Sr, 5.51 for Nb, 5.11 for V and −2.24 for O. A line's dipole needn't follow from the mean Born charges, since their principal values run from 2.40 to 7.07 for Nb, from 2.47 to 6.43 for V and from −4.06 to −0.82 for O."]}, "run_times": {"this_property": ["r²SCAN DFPT Γ-point phonons, permittivity and Born charges with their ground state (9 atoms, 81 k-points, further k-points of its own for the field's response): 28 s on 16 vCPUs (Intel Xeon)."]}}